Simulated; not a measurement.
{"formula": "V2NiPt9", "space_group": "P4/mmm", "property": "magnetic moments under pressure", "method": {"name": "r²SCAN, from cells of slightly less and more volume with the shape and atoms relaxed, at 0 K", "program": "dft", "known_error": "In our tests of r²SCAN on three strongly magnetic metals, the net moment's fall with pressure was within 12% of the measured one in two of them, but three times too small in YFe₂, and in 29 crystals whose d ln m/d ln V was 1 or more, another meta-GGA found no magnetic order in half, and typically differed by a factor of two in the rest."}, "notes": ["The values leave out spin–orbit coupling.", "The remaining notes are on the crystal's structure and ground state.", "r²SCAN can give a metal moments that are too large, or that the real one lacks, and can choose the wrong order."], "caution": "Some of these results are doubtful; see the notes after them.", "values": {"log_moment_slope_with_log_volume": 1.71, "hydrostatic_bulk_modulus_GPa": 250}, "structure": {"cell": {"a": 3.878, "c": 11.648}, "sites": [["V", "2g", 0, 0, 0.3259], ["Ni", "1a", 0, 0, 0], ["Pt", "1c", 0.5, 0.5, 0], ["Pt", "2e", 0, 0.5, 0.5], ["Pt", "2h", 0.5, 0.5, 0.3336], ["Pt", "4i", 0, 0.5, 0.1673]], "relaxed_in": "r²SCAN", "starting_structure": "a calculated one from the Alexandria database"}, "ground_state": {"method": "r²SCAN", "program": "dft", "energy_above_hull_meV_per_atom": 0, "magnetic_order": "ferrimagnetic", "kind_of_order_is_decided_in_this_method": false}, "notes_on_the_results": {"notes": ["With 2% less and more volume (steps of 0.02 in ln V), and the shape and atoms relaxed, in the same magnetic order, the pressure changes by +5.27 and −4.74 GPa, which is a bulk modulus of 250 GPa. Each 1% of volume changes a by 0.33% and c by 0.33%.", "The integral of the spin density's size, which is 0.44 μB per atom, changes by −3.44% when squeezed and by +3.39% when stretched, so d ln m/d ln V is 1.71. The net moment changes by −0.065 and +0.064 μB per formula unit.", "Its elastic constants didn't settle whether the structure is mechanically stable, and these results are for it with its symmetry kept.", "The remaining notes are on the crystal's structure and ground state.", "The magnetic order is undecided, since most of the net moment is that of Ni spins, alone or in chains or layers, on which the other spins' couplings largely cancel, and no order was obtained that differs only in that these alternate."]}, "run_times": {"this_property": ["r²SCAN relaxation in a fixed cell, 5 runs (12 atoms, 486 k-points, spin-polarised): from 58 s (2 steps) to 1.7 min (3 steps) on 16 vCPUs (Intel Xeon), summing to 6.2 min."]}}